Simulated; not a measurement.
{"formula": "EuPdCd", "space_group": "Pnma", "property": "magnetic ordering temperature, exchange couplings and magnons", "method": {"name": "r²SCAN+U (U = 5.4 eV on Eu) linear response, with a classical Monte Carlo", "program": "The DFT code and UppASD 6.0.2"}, "notes": ["These values belong to the calculated collinear order, which may well not be the real one, and another order would have others.", "The spins are turned slightly, with all the electrons free to relax, and the energy is mapped on E = −Σ J e·e over pairs of unit vectors, so a positive J favours parallel spins.", "The model leaves out anisotropy, which can hold a collinear order against a small gain.", "The Curie–Weiss temperature is much rougher than an ordering temperature, and can have the wrong sign where couplings compete.", "A coupling's neighbours are the number of such pairs that an atom of its first site has, on average.", "The remaining notes are on the crystal's structure and ground state.", "r²SCAN puts Eu's filled 4f levels too high, which narrows the gap of a compound of divalent Eu or closes it, and its volume can be 5% too small.", "r²SCAN can choose the wrong magnetic order in a metal."], "caution": "Some of these results are doubtful; see the notes after them.", "values": {"curie_temperature_K": null, "mean_field_temperature_K": null, "curie_weiss_temperature_K": 24, "model_keeps_the_order": false, "magnon_bandwidth_meV": null, "mean_spins_with_what_they_induce_μB": {"Eu": 7.17}, "chief_couplings": [{"pair": "Eu–Eu", "distance_Å": 3.85, "neighbours": 2, "J_meV": 2.39}, {"pair": "Eu–Eu", "distance_Å": 3.89, "neighbours": 2, "J_meV": 0.79}, {"pair": "Eu–Eu", "distance_Å": 4.37, "neighbours": 2, "J_meV": -0.46}, {"pair": "Eu–Eu", "distance_Å": 5.79, "neighbours": 4, "J_meV": 0.12}, {"pair": "Eu–Eu", "distance_Å": 5.96, "neighbours": 2, "J_meV": 0.36}, {"pair": "Eu–Eu", "distance_Å": 6.44, "neighbours": 4, "J_meV": 0.35}, {"pair": "Eu–Eu", "distance_Å": 8.82, "neighbours": 2, "J_meV": 0.23}]}, "structure": {"cell": {"a": 7.41, "b": 4.372, "c": 8.645}, "sites": [["Eu", "4c", 0.0361, 0.25, 0.181], ["Pd", "4c", 0.2609, 0.25, 0.8725], ["Cd", "4c", 0.1402, 0.25, 0.5619]], "relaxed_in": "r²SCAN", "starting_structure": "a measured one from the Crystallography Open Database"}, "ground_state": {"method": "r²SCAN", "program": "dft", "energy_above_hull_meV_per_atom": 0, "magnetic_order": "ferromagnetic"}, "notes_on_the_results": {"notes": ["Europium's couplings are weak, so they can be sensitive to the PAW data, to the U, and to the orbitals on which that acts, which here are orthogonalised pseudo-atomic ones.", "In this calculation it is a metal.", "All of one atom's couplings add up to: Eu +6.14 meV. The model fades them out between 12 and 24 Å, and each sum is of the faded ones, though the chief couplings are given whole. Couplings that aren't listed change these sums markedly.", "Cooled in UppASD, the model ends in a spiral with a period of about 16 Å, 0.61 meV per spin below this order. That gain is 16.6% of the cooled state's energy. In that state the Eu–Eu pairs at 3.85 Å that are parallel in this order have a mean cosine of +0.66, and the Eu–Eu pairs at 8.47 Å that are parallel in this order have a mean cosine of −0.84.", "In a classical Monte Carlo (UppASD) the cooled state orders at 18 K, against 28 K in mean field. Since that state isn't the collinear order that was calculated, neither of its temperatures is given as a value. Couplings from small turns may not hold so far from the calculated order, so they suggest only that turning some spins would lower it.", "The response is on a k-mesh of 396 points, with a smearing of 0.1 eV.", "A metal's distant couplings converge slowly. In our test on 142 metals of up to 16 atoms, by the force theorem, a k-mesh 1.5 times as fine, with the couplings faded out by 36 Å, changed the mean-field temperature by a median 1%. It changed those stiffnesses and magnon speeds that we would give as values by a median 3%, and one in ten by over 14%, and it reversed the order's stability against small turns in 9 of the metals.", "The remaining notes are on the crystal's structure and ground state.", "Learned potentials relaxed some other structures of this formula and put them higher, and DFT didn't calculate them, so one may still be lower."]}, "run_times": {"this_property": ["r²SCAN+U single point (12 atoms, 48 k-points, spin-polarised, light settings): 21 s on 4 vCPUs (AMD EPYC).", "r²SCAN+U single point with exchange couplings (12 atoms, 396 k-points, spin-polarised): 37 min on 16 vCPUs (Intel Xeon).", "UppASD, classical Heisenberg Monte Carlo temperature scan with the model's ground state (4 spins and 1,640 couplings per cell, supercells of some thousands of spins): 10 min on 2 vCPUs (AMD EPYC).", "Together these used 10 vCPU-hours."]}}